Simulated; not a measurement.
{"formula": "MnSe2", "space_group": "Pa-3", "property": "effective masses", "method": {"name": "r²SCAN without spin–orbit coupling or phonons, as the bare bands' conductivity masses, averaged over each edge's carriers at 300 K", "program": "The DFT code and BoltzTraP2 26.3.1", "known_error": "We have no test on magnets, whose masses depend strongly on the functional."}, "notes": ["The distance to the next band is the least at one k-point, among the states within 0.1 eV of the edge.", "The masses are averaged over magnetic domains.", "The moments are held in their order, which a real crystal may have lost at 300 K. Another order, even of nearly the same energy, can halve or double a heavy mass.", "The remaining notes are on the crystal's structure and ground state.", "A real form can lie above another if it is made at high pressure or temperature. DFT can also misrank two forms, as r²SCAN puts rutile above anatase, and hcp Co above bcc.", "r²SCAN can choose the wrong magnetic order, or give one to a crystal that really has none."], "caution": "Some of these results are doubtful; see the notes after them.", "values": {"electron_mass_mₑ": 2.0, "electron_density_of_states_mass_mₑ": 4.8, "effective_density_of_conduction_states_at_300_K_per_cm3": 2.7e+20, "distance_to_the_next_conduction_band_of_its_spin_eV": 0.0, "hole_mass_mₑ": 0.74, "hole_density_of_states_mass_mₑ": 0.85, "effective_density_of_valence_states_at_300_K_per_cm3": 2e+19, "distance_to_the_next_valence_band_of_its_spin_eV": 0.28}, "structure": {"cell": {"a": 6.407}, "sites": [["Mn", "4a", 0, 0, 0], ["Se", "8c", 0.3924, 0.3924, 0.3924]], "relaxed_in": "r²SCAN", "starting_structure": "a measured one from the Crystallography Open Database"}, "ground_state": {"method": "r²SCAN", "program": "dft", "energy_above_hull_meV_per_atom": 47, "magnetic_order": "antiferromagnetic"}, "notes_on_the_results": {"notes": ["The gap of these bands, 0.77 eV, is well under HSE06's, 1.61, so their edges may be other states than the real ones, or have other shapes.", "The magnetic cell is twice as large as the crystal's primitive cell. That folds the bands, so the next band can be the same one, brought from another wavevector.", "The remaining notes are on the crystal's structure and ground state.", "The crystal lies 47 meV per atom above another structure of this formula, one from our own calculations in space group P-3m1.", "In rougher runs, whose k-points may differ, another magnetic order has nearly the lowest one's energy, and a gap in r²SCAN that is about 0.4 eV narrower.", "In its magnetic order, a distortion shifts atoms by up to 0.01 Å, which is averaged out in the structure that is given.", "Without a U, the gap in r²SCAN of a compound with moments on an open d shell can be several times too narrow."]}, "run_times": {"this_property": ["r²SCAN single point with band energies, 7 runs (24 atoms, 64 k-points, spin-polarised): from 25 s (bands at 1 k-point) to 6.3 min (bands at 320 k-points) on 16 vCPUs (AMD EPYC), summing to 25 min.", "BoltzTraP2, band interpolation and Boltzmann transport (24 atoms, 24 bands, 601 irreducible k-points): 12 s on 4 vCPUs (Intel Xeon).", "Together these used 6.7 vCPU-hours."]}}